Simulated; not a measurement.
{"formula": "OsSi", "space_group": "P2_13", "property": "the gap and the moments in a hybrid functional", "method": {"name": "a hybrid functional, starting from the crystal as relaxed in r²SCAN", "program": "dft", "settings": {"hybrid": "r2SCANh"}, "run_in": "r²SCANh", "as_run": ["The DFT code calculated the crystal as relaxed in r²SCAN, with no atom moved, in r²SCANh, which has 10% exact exchange at every range, with the rest of exchange and correlation from r²SCAN."], "in_general": "Bands and any moments are made self-consistent in the hybrid from the ground state's magnetic order, with atoms held and without spin–orbit coupling. The less a crystal screens, the more exact exchange it needs. In our tests against 125 nonmagnetic solids' measured gaps, HSE06 was mostly nearer where PBE0 gave under 5 eV, which averaged 0.5 too wide. PBE0 was nearer above. Beyond 6.5 eV both fell short. The DFT code gives the levels and the moments, and our own scripts find the band edges among them."}, "notes": ["The DFT code calculated the crystal as relaxed in r²SCAN, with no atom moved, in r²SCANh, which has 10% exact exchange at every range, with the rest of exchange and correlation from r²SCAN."], "structure": {"cell": {"a": 4.758}, "sites": [["Os", "4a", 0.1264, 0.1264, 0.1264], ["Si", "4a", 0.4145, 0.4145, 0.4145]], "relaxed_in": "r²SCAN", "starting_structure": "a measured one from the Crystallography Open Database"}, "values": {"band_gap_by_r²SCANh_in_eV": 1.1}, "notes_on_the_results": {"notes": ["Band gap (r²SCANh): 1.10 eV, indirect, from a point near k = (0.29, 0, 0) to a point near k = (0.4, 0.04, 0). At their nearest, the two edges' k-points lie 0.15 Å⁻¹ apart. The least direct gap is 1.15 eV, at a point near k = (0.35, 0, 0). r²SCAN's own gap is 0.61 eV, and its least direct gap is 0.67 eV. Here k is in the reciprocal axes of the conventional cell."]}, "run_times": {"this_calculation": ["r²SCANh single point (8 atoms, 128 k-points): 9 s on 16 vCPUs (AMD EPYC).", "r²SCANh single point with band energies (8 atoms, 128 k-points, bands at 3 k-points): 61 s on 16 vCPUs (AMD EPYC).", "Together these used 19 vCPU-minutes."]}}